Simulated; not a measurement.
{"property": "adsorption energy", "adsorbate": "PH3", "adsorbate_name": "phosphine", "adsorbate_formula": "H3P", "surface": "bare monoclinic WO₃(001)", "series": ["Adsorption of the hydrides of Si, P, S and Cl on bare monoclinic WO₃(001), changing the element", "Adsorption of PH3 on bare oxides, changing the oxide"], "definition": "The energy of the slab with one adsorbate, less those of the relaxed clean slab and the free adsorbate, so that a negative one means binding. It has no zero-point, thermal or spin–orbit term.", "method": "Plane-wave PAW DFT in our DFT code, with a dipole correction and Gaussian smearing of 0.01 eV, extrapolated to none. r²SCAN+rVV10 relaxed the slabs at a cutoff of 570 eV with a shifted 2×2 mesh. rev-vdW-DF2, RPBE-D3, HSE06-D3 and ωB97M-V are self-consistent single points on those structures, at 510 eV (570 for ωB97M-V). D3 is the dftd3 library's, with zero damping for RPBE and Becke–Johnson damping for HSE06. VASP 6.6.1 repeated the main single points at 600 eV, from two starts of the spins and with a free moment. The free adsorbate is in a box, at Γ. Our DFT code's cutoffs are the middle of a smooth edge, and its single points have its search for lower electronic states. The slab's runs have no spin, and that with the adsorbate was tested for a magnetic state.", "slab": "The slab was cut from the bulk crystal, with 4 layers of octahedra, of which the lowest 2 are held. Half of the outer W keep their upright O. Its back is bare and relaxed. Its cell has 96 O and 32 W, and one adsorbate on one side, which is 0.92 per nm².", "search": "The learned potential PET-MAD with D3 proposed poses from 80 starts and 48 further moves. DFT took a few steps in 9 trials, and went on to relax 3. The search was for the whole molecule, and didn't look for its reactions, whose products may lie much lower. Starts were put in contact, so a barrier may lie between the gas and a structure here.", "known_errors": "Against 25 measured energies of small molecules on bare MgO, TiO₂ and ZnO, r²SCAN+rVV10 passed our check. It missed them by 0.12 eV on average (20% of their mean), always binding too strongly, and changes between like cases by 0.08 eV (23%). The other methods' errors in the energies were 9% in rev-vdW-DF2, 17% in RPBE-D3, 24% in HSE06-D3 and 19% in ωB97M-V. None of those adsorbates had P, so this case counts as unchecked. In 76 adsorptions of molecules on silicon and, less often, its oxide and nitride, mostly weak ones, the mean differences from our values corrected to CCSD(T) were 8% (0.05 eV) for r²SCAN+rVV10, 10% for rev-vdW-DF2, 12% for ωB97M-V, 15% for RPBE-D3 and 17% for HSE06-D3. In 70 random cases, two searches that were at least as thorough as this one differed by over 0.05 eV in five (by up to 1.2 eV, or about 50%), and in a sixth only one of them found a minimum with the molecule whole. So a lower structure is missed in a few per cent or more. In 25 cases, 1.3 to 2 times the area moved the energy by 0.02 eV on average (1%), and 0.19 at most. In 27 cases on nine crystalline faces, a slab half as thick again moved it by 0.01 eV on average (1%) and 0.08 at most, but on rutile TiO₂(110) the thickness moved it by up to 0.3 eV (12%).", "notes": ["The crystal's relaxed lattice is up to 2.5% from the measured one (Acta Cryst. B 25, 1420), and the slab's W planes lie 3 to 4% further apart than in that relaxed crystal."], "adsorption_energy_eV": {"r²SCAN+rVV10": -0.9, "rev-vdW-DF2": -0.78, "RPBE-D3": -0.65, "HSE06-D3": -0.88, "ωB97M-V": -0.83, "r²SCAN+rVV10 in VASP": -0.91}, "agreement": "The 5 functionals agree on the sign. They span 0.25 eV, or 28% of r²SCAN+rVV10's value.", "log10_of_the_desorption_rate_per_s": {"about": "Only an estimate, which takes the binding energy for the barrier. Its prefactor of 1e15 per second is assumed, and could be off by two or three powers of ten. Each 0.1 eV of error in the energy is about another, and r²SCAN+rVV10 mostly binds too strongly, so the true rate is probably higher, and may lie outside the range. A reaction may come first.", "150 °C": {"r²SCAN+rVV10": 4, "range_over_the_functionals": [4, 7]}, "300 °C": {"r²SCAN+rVV10": 7, "range_over_the_functionals": [7, 9]}}, "in_r²SCAN+rVV10": {"geometry": {"about": "A bond here is a distance within 0.4 Å of the sum of two covalent radii, or 0.3 Å with H.", "binding": "Its P is bonded to 1 W of the surface.", "bonds_to_the_surface": {"adsorbate P (which had bonds to 3 H) to surface W (which had bonds to 5 O)": {"ang": [2.83], "bond_index_ICOBI": [0.31]}}, "height_of_its_lowest_P_over_the_outermost_O_ang": 0.47, "its_most_changed_bonds_free_and_adsorbed_ang": {"P–H": [[1.419, 1.405], [1.419, 1.409], [1.419, 1.409]]}, "angles_free_and_adsorbed_deg": {"at its bonded P": [[92.8, 92.8, 92.8], [99.1, 99.5, 99.7]]}, "largest_move_in_the_slab_but_for_H_ang": {"O": 0.12}, "shortest_distance_to_its_periodic_images_ang": 8.33}, "parts_of_the_energy_eV": {"straining_the_slab": 0.18, "straining_the_adsorbate": 0.08, "joining_the_two_in_those_shapes": -1.16}, "rVV10's_term_within_the_whole_eV": -0.23, "bader_charges_e": {"net_on_the_adsorbate's_atoms": 0.17, "at_its_closest_bonds_before_and_after": {"adsorbate P (which had bonds to 3 H)": [1.52, 1.63], "surface W (which had bonds to 5 O)": [3.13, 3.1]}}, "dipole_of_the_free_adsorbate_debye": 0.64, "shift_of_the_vacuum_level_on_adsorption_eV": -0.63, "vibrations": {"about": "Harmonic and unscaled. The slab is fixed but for atoms bonded to the adsorbate (unless 6.5 or more times as heavy as their partner), so some modes are partly the slab's. The zero-point change is with all of it fixed. The adsorbed list has only modes with over 12% of their kinetic energy on the adsorbate. Modes against the surface are rough, and those under 100 cm⁻¹ aren't listed.", "free_per_cm": [2404, 2403, 2392, 1132, 1132, 1000], "adsorbed_per_cm": [2491, 2469, 2451, 1113, 1099, 970, 381, 366, 179, 163], "change_of_zero_point_energy_on_adsorption_eV": 0.09}, "other_relaxed_structures": [{"binding": "Its P is bonded to 1 O of the surface. Within the slab 1 W–O bond formed.", "closest_bonds": ["adsorbate P (which had bonds to 3 H) to surface O (which had bonds to 1 W), 1.52 Å"], "energy_from_the_same_zero_eV": -0.76}], "structure": {"about": "In Å, from the slab's nearest atom, with z along the outward normal.", "cell_ang": [[10.416, 0.0, 0.0], [-0.042, 10.416, 0.0], [0.0, 0.0, 33.0]], "adsorbate": ["P 2.68 -1.91 0.49", "H 1.77 -2.75 1.17", "H 3.87 -2.31 1.13", "H 2.43 -0.71 1.17"], "nearest_atoms_of_the_slab": ["O 0.00 0.00 0.00", "W 2.62 -2.23 -2.32", "O 4.82 0.32 0.01", "O 3.71 -3.67 -1.80", "O 1.11 -3.30 -1.77", "O -0.29 -4.78 0.04", "O 4.05 -1.06 -2.24", "O 1.42 -0.75 -2.21", "O 5.14 -5.12 0.04", "O 6.38 -3.34 -1.64", "W 0.00 0.38 -1.65", "W -0.05 -4.74 -1.63"]}}, "orbital_levels_from_the_vacuum_eV": {"about": "A thin slab's edges differ from a thick crystal's, and may be those of either face. An empty level within 1.2 eV of the vacuum is left out.", "r²SCAN+rVV10": {"clean_slab_over_the_whole_zone": {"highest_filled": -8.24, "lowest_empty": -6.9}, "free_adsorbate": {"highest_filled": -6.95}, "clean_slab_on_the_mesh": {"highest_filled": -8.37, "lowest_empty": -6.31}, "with_the_adsorbate_on_the_mesh": {"highest_filled": -7.75, "lowest_empty": -5.69, "shares_of_those_on_the_adsorbate": [0.0, 0.0]}}, "HSE06": {"clean_slab_over_the_whole_zone": {"highest_filled": -8.99, "lowest_empty": -6.78}, "free_adsorbate": {"highest_filled": -7.51}, "clean_slab_on_the_mesh": {"highest_filled": -9.12, "lowest_empty": -6.17}, "with_the_adsorbate_on_the_mesh": {"highest_filled": -8.36, "lowest_empty": -5.53, "shares_of_those_on_the_adsorbate": [0.59, 0.0]}}}, "runs_below": "They are those on the slab with its adsorbate, and any that ran out of memory. The references' had like inputs, and are left out with their warnings. The first steps were stopped after six on purpose, which our DFT code can call a failure.", "run_times": ["search for poses with the learned potential PET-MAD-S 1.6.0 and D3 (132 atoms): 1,920 s on 16 vCPUs (AMD EPYC).", "r²SCAN+rVV10 first steps from several poses in our DFT code, 3 runs (132 atoms): 351 to 1,910 s each on 8 vCPUs (AMD EPYC, Intel Xeon).", "r²SCAN+rVV10 relaxation in our DFT code, 2 runs (132 atoms): 592 to 828 s each on 8 vCPUs (Intel Xeon).", "r²SCAN+rVV10 forces at displaced structures, for vibrations, in our DFT code (132 atoms): 2,120 s on 8 vCPUs (AMD EPYC).", "r²SCAN+rVV10 single point in our DFT code, 4 runs (132 atoms): 273 to 1,572 s each on 16 vCPUs (AMD EPYC, Intel Xeon).", "r²SCAN+rVV10 relaxation in our DFT code (132 atoms): 674 s on 16 vCPUs (AMD EPYC).", "rev-vdW-DF2 and RPBE single points in our DFT code (132 atoms): 111 s on 8 vCPUs (AMD EPYC).", "HSE06 single point in our DFT code (132 atoms): 1,014 s on 16 vCPUs (AMD EPYC).", "ωB97M-V single point in our DFT code (132 atoms): 4,313 s on 16 vCPUs (AMD EPYC)."]}